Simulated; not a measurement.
{"material": "amorphous Sb₄₈Ge₁₆Te₃₆", "nominal_atomic_percent": {"Ge": 16.0, "Sb": 48.0, "Te": 36.0}, "how_its_cells_were_made": "A learned potential (a NEP) cooled 6 melts of about 100 atoms (starting temperature 1200 K) at 0.7 to 6.3 K/ps, under 0.3 GPa, and another, PET-MAD, annealed them. VASP, in r²SCAN+rVV10 without spin, then relaxed each glass's atoms and volume at 0 K. The melts were cooled under a load, which was chosen to bring six trial glasses near their measured densities. So fast a quench leaves more disorder than a real glass has, and the composition may really crystallise or unmix.", "cell": "Number 4 of 6. One cell's values scatter about the glass's.", "atoms_in_the_cell": {"Ge": 16, "Sb": 48, "Te": 36}, "structure": {"method": "A learned potential's quench, last relaxed in r²SCAN+rVV10 by our DFT code.", "cubic_cell_side_angstrom": 14.939, "positions_angstrom": {"Ge": [[5.72, 10.74, 12.99], [10.98, 3.09, 13.14], [14.55, 9.03, 8.06], [11.44, 7.22, 7.74], [4.34, 13.03, 1.15], [3.04, 14.71, 14.71], [5.05, 1.1, 14.04], [6.76, 12.97, 12.35], [3.78, 13.2, 3.66], [2.81, 0.56, 3.67], [7.77, 6.25, 4.13], [13.65, 8.14, 12.5], [13.23, 6.76, 14.52], [8.78, 10.04, 5.41], [1.75, 9.39, 11.32], [10.79, 9.6, 4.1]], "Sb": [[9.07, 3.97, 3.69], [7.17, 13.32, 7.78], [14.8, 10.56, 13.0], [7.56, 5.72, 10.85], [10.19, 8.57, 1.7], [1.89, 3.81, 0.32], [14.16, 0.73, 13.64], [9.35, 11.49, 7.57], [3.11, 8.76, 2.94], [5.53, 11.03, 8.57], [12.43, 7.81, 5.22], [4.9, 2.73, 11.76], [0.81, 6.84, 11.4], [4.9, 9.77, 6.0], [2.88, 13.45, 7.76], [6.68, 10.71, 3.92], [10.57, 14.37, 14.93], [7.4, 4.34, 14.69], [6.13, 13.29, 5.03], [0.31, 14.21, 11.39], [11.18, 0.47, 4.94], [1.45, 9.23, 0.64], [12.93, 3.17, 2.04], [1.6, 1.64, 9.26], [14.03, 6.5, 8.76], [5.87, 6.27, 8.54], [13.16, 14.61, 1.2], [1.43, 1.07, 1.41], [0.29, 14.71, 7.45], [12.39, 1.83, 9.1], [5.48, 5.36, 12.8], [11.65, 13.24, 6.79], [2.6, 3.5, 7.32], [9.65, 3.82, 6.54], [8.87, 10.95, 0.69], [8.82, 1.01, 6.5], [11.2, 7.85, 11.35], [12.06, 11.93, 3.85], [4.03, 6.2, 2.07], [0.34, 5.15, 6.59], [2.47, 12.92, 12.79], [2.64, 11.56, 5.49], [13.99, 4.15, 14.48], [13.52, 11.76, 1.27], [8.06, 2.96, 10.1], [4.71, 2.14, 4.77], [0.91, 7.43, 4.25], [9.57, 10.33, 11.53]], "Te": [[8.37, 2.2, 13.01], [2.4, 7.11, 6.62], [3.56, 4.93, 9.61], [10.67, 6.4, 13.88], [14.53, 3.36, 10.29], [1.61, 10.48, 8.92], [10.08, 14.76, 8.87], [14.39, 9.89, 5.57], [1.88, 4.73, 3.25], [13.81, 8.25, 1.7], [10.73, 3.96, 10.0], [12.06, 9.67, 8.82], [4.38, 9.08, 11.44], [0.57, 1.04, 4.95], [5.28, 5.74, 4.59], [9.73, 13.11, 2.72], [12.56, 2.68, 6.31], [7.64, 9.28, 9.34], [2.19, 6.85, 14.04], [4.59, 10.51, 0.41], [11.69, 0.48, 12.28], [6.76, 3.85, 7.29], [6.99, 0.69, 3.71], [7.8, 9.07, 13.37], [11.08, 11.48, 13.95], [4.56, 13.99, 11.21], [7.52, 7.66, 2.0], [4.61, 0.74, 7.31], [8.46, 7.57, 6.3], [13.47, 12.07, 11.0], [2.24, 2.52, 12.6], [6.68, 13.96, 14.93], [10.47, 2.29, 0.88], [11.41, 5.43, 3.12], [5.39, 2.84, 1.09], [1.1, 11.85, 2.48]]}}, "density": {"method": "The volume that VASP's r²SCAN+rVV10 gave after the learned potential's quench.", "known_error": "It was about 4% under the measured density in 32 chalcogenide glasses and films.", "g_per_cm3": 5.78}, "thermal_conductivity": {"method": "Calculated by the harmonic theory of Allen and Feldman, in r²SCAN+rVV10 without spin, by our plane-wave PAW DFT code. That relaxed the cell's atoms again at its volume, to 0.003 eV/Å, and found its force constants by perturbation theory, at 300 eV and Γ. They were interpolated to 4×4×4 wavevectors, with the long-ranged forces of the Born charges. A mode's diffusivity sums its couplings to the others by the heat flux, and we gave that sum's delta function a Gaussian's standard deviation of 0.29 meV, which is four spacings of the lower half of the modes. The modes have Bose–Einstein statistics, and the structure is frozen at every temperature. Anharmonicity, the long free paths of sound waves, any electrons' heat and a film's interfaces are left out.", "known_error": "It usually reads low, and it failed its check on changes. For about 35 chalcogenide glasses and films at room temperature, it gave a median of about 0.75 of the measured value, and 0.6 to 1.15 for eight in ten. Most bulk selenides read about 0.7, as did Ge₂Sb₂Te₅, the best-measured film, while one laboratory's films and two Te-rich glasses mostly read high. It followed the changes among bulk Ge–Ga–Se glasses, but among like tellurides it did worse than assuming none. Other temperatures are unchecked, and many such glasses soften or crystallise below 600 K.", "at_300_k_w_per_m_k": 0.144, "along_x_y_and_z_at_300_k_w_per_m_k": [0.144, 0.146, 0.143], "by_temperature_w_per_m_k": {"100 K": 0.136, "150 K": 0.141, "200 K": 0.143, "250 K": 0.144, "300 K": 0.144, "400 K": 0.145, "500 K": 0.145, "600 K": 0.145}}, "dielectric_response": {"method": "Perturbation theory in r²SCAN+rVV10 by our DFT code, on one shifted k-point, with the ions' part from the harmonic modes at Γ. One soft mode can dominate that part in a cell.", "known_error": "These weren't checked against measurements, and defect levels in a quenched cell's gap can inflate them. In 99 chalcogenide cells the electronic constant was a median 6% above that of a method in VASP, and the static one 9%. In this cell, the program warned that the k-points may be too few for this response.", "electronic_dielectric_constant": 21.8, "static_dielectric_constant": 45.4, "mean_born_charges_e": {"Ge": 1.36, "Sb": 1.41, "Te": -2.49}}, "notes_on_the_results": {"remarks": ["3 of the 6 melts showed Bragg peaks at first, and ended amorphous only when cooled again, faster."]}, "run_times": ["r²SCAN+rVV10 relaxation, perturbation theory with a field and Allen–Feldman sums in our DFT code (100 atoms): 2,931 s on 16 vCPUs (AMD EPYC)."]}